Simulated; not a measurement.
{"formula": "ErNbO4", "space_group": "C2/c", "property": "Seebeck coefficient against doping and temperature", "of": {"carriers": "holes"}, "method": {"name": "Boltzmann equation at a constant relaxation time, on HSE06's bands without spin–orbit coupling, as our own script fitted them to its levels and r²SCAN's", "program": "Our DFT code and BoltzTraP2 26.3.1", "known_error": "In our only tests with gaps over 1 eV in r²SCAN, on three oxides and TiCoSb, whose gaps reach 2.2 eV, it fell short of all 14 measured coefficients, typically by a third. Those tests were with spin–orbit coupling."}, "notes": ["BoltzTraP2 interpolated the bands from 328 k-points that symmetry leaves distinct, and misses further points near the edges by about 2 meV.", "Each mass is that of one parabolic band with as many holes and the same conductivity or Seebeck coefficient.", "The values without an axis are for grains of all orientations side by side. In so low a symmetry the axes are the conductivity's principal ones, which are found anew at each doping and temperature.", "While one sign of carrier conducts, the coefficient depends on how the relaxation time changes with energy, and not on its length. The second set of values has scattering in proportion to the density of states, which in doped crystals missed measurements by more, nearly always falling short, and sometimes had the wrong sign.", "Doping only moves the Fermi level in the static crystal's bands, which is crude at 10²¹ per cm³. Phonon drag and polarons are left out, and whether the crystal can be so doped or so heated isn't calculated.", "The remaining notes are on the crystal's structure and ground state.", "Er is calculated as trivalent, with its 4f electrons held in the core, so their moment and levels are left out. Its PAW file is pslibrary's, regenerated with an added f projector that was set by agreement with VASP.", "The gap in r²SCAN is usually too narrow, but the 4f levels that are left out, above all Pr's and Tb's, can really lie inside a wide gap, and make the real one narrower still."], "caution": "Some of these results are doubtful; see the notes after them.", "structure": {"cell": {"a": 7.037, "b": 10.872, "c": 5.067, "beta": 132.05}, "sites": [["Er", "4e", 0, 0.1282, 0.25], ["Nb", "4e", 0, 0.6092, 0.25], ["O", "8f", 0.1633, 0.2884, 0.6624], ["O", "8f", 0.2508, 0.0322, 0.7951]], "relaxed_in": "r²SCAN", "starting_structure": "a calculated one from the Materials Project"}, "values": {"net_doping_per_cm3": [1e+18, 1e+19, 1e+20, 1e+21], "seebeck_coefficient_microvolt_per_K": {"300 K": [617, 419, 230, 96], "600 K": [735, 537, 342, 171], "900 K": [803, 605, 408, 222]}, "seebeck_coefficient_with_scattering_by_density_of_states_microvolt_per_K": {"300 K": [551, 354, 167, 23], "600 K": [648, 450, 254, 80], "900 K": [713, 515, 318, 133]}, "seebeck_coefficient_by_axis_microvolt_per_K": {"best conducting": {"300 K": [606, 408, 218, 86], "600 K": [717, 519, 324, 154], "900 K": [784, 586, 389, 204]}, "second": {"300 K": [630, 433, 242, 96], "600 K": [740, 542, 346, 169], "900 K": [804, 606, 408, 219]}, "third": {"300 K": [639, 442, 253, 133], "600 K": [792, 594, 399, 225], "900 K": [856, 658, 461, 269]}}, "conductivity_over_relaxation_time_1e18_per_ohm_m_s": {"300 K": [0.013, 0.13, 1.3, 10], "600 K": [0.01, 0.1, 1.0, 8.6], "900 K": [0.0077, 0.077, 0.76, 6.9]}, "conductivity_over_relaxation_time_by_axis_1e18_per_ohm_m_s": {"best conducting": {"300 K": [0.023, 0.23, 2.2, 16], "600 K": [0.016, 0.16, 1.6, 13], "900 K": [0.011, 0.11, 1.1, 9.6]}, "second": {"300 K": [0.013, 0.13, 1.2, 11], "600 K": [0.011, 0.11, 1.0, 9.1], "900 K": [0.0081, 0.081, 0.8, 7.3]}, "third": {"300 K": [0.0037, 0.037, 0.37, 3.8], "600 K": [0.004, 0.04, 0.4, 4.1], "900 K": [0.004, 0.04, 0.4, 4.0]}}, "fermi_level_below_the_valence_band_top_eV": {"300 K": [-0.12, -0.06, 0.01, 0.11], "600 K": [-0.31, -0.19, -0.07, 0.07], "900 K": [-0.53, -0.35, -0.17, 0.02]}, "conductivity_mass_in_electron_masses": {"300 K": [2.1, 2.1, 2.2, 2.7], "600 K": [2.8, 2.8, 2.8, 3.3], "900 K": [3.6, 3.6, 3.7, 4.1]}, "seebeck_mass_in_electron_masses": {"300 K": [2.6, 2.6, 2.7, 3.4], "600 K": [3.2, 3.3, 3.3, 3.7], "900 K": [3.7, 3.7, 3.7, 3.9]}, "highest_power_factor_over_relaxation_time_1e10_W_per_m_K2_s": {"300 K": 9.4, "600 K": 25, "900 K": 34}, "doping_at_that_power_factor_per_cm3": {"300 K": 1e+21, "600 K": 1e+21, "900 K": 1e+21}, "seebeck_coefficient_at_that_power_factor_microvolt_per_K": {"300 K": 96, "600 K": 171, "900 K": 222}, "with_a_coefficient_of_at_least_100_microvolt_per_K": {"highest_power_factor_over_relaxation_time_1e10_W_per_m_K2_s": {"300 K": 9.2}, "doping_at_that_power_factor_per_cm3": {"300 K": 9e+20}, "seebeck_coefficient_at_that_power_factor_microvolt_per_K": {"300 K": 101}}, "gap_of_these_bands_eV": 5.23}, "ground_state": {"method": "r²SCAN", "program": "our DFT code", "energy_above_hull_meV_per_atom": 0, "magnetic_order_without_4f_moments": "none"}, "notes_on_the_results": {"notes": ["The bands are r²SCAN's, corrected by a fit to HSE06's own levels at 64 k-points. Near the edges the fit misses a point that is left out of it by about 4 meV, on average.", "The bands have a gap of 5.23 eV, against a gap of 4.14 eV in r²SCAN. The 4f electrons of Er are held in the core. That leaves out their moments, which would scatter the carriers, and their levels, which may lie in the gap and trap them.", "Within 0.3 eV of their top, the valence bands have maxima at Γ (one valley) and at a point near k = (0.31, 1, −0.35) (2 valleys, 0.14 eV lower). Here k is in the reciprocal axes of the conventional cell. Valleys with a barrier of under 15 meV between them count as one.", "These bands leave out spin–orbit coupling, which our DFT code can't give with the PAW files that we made to hold 4f in the core. It would change the coefficient wherever it splits or moves a band's edge. In VASP's r²SCAN, the bands have a gap of 4.11 eV with it, and a gap of 4.12 eV without.", "The highest power factor is sought among the dopings of 10¹⁷ to 10²¹ per cm³ that give the coefficient the carriers' own sign, and leave the Fermi level within 0.5 eV of the gap. At 300, 600 and 900 K it is still rising at one of those limits. At 300 K its coefficient is under 100 μV/K in size, so the carriers' own conduction of heat would leave a poor thermoelectric."]}, "run_times": {"this_property": ["Our DFT code, r²SCAN single point with band energies, 3 runs (12 atoms, 75 k-points): from 12 s (bands at 16 k-points) to 21 s (bands at 88 k-points) on 4 vCPUs (Intel Xeon), summing to 49 s.", "Our DFT code, r²SCAN single point with band energies (12 atoms, 75 k-points, bands at 251 k-points): 10 s on 16 vCPUs (AMD EPYC).", "Gaussian-process model of a hybrid's correction to the bands, 3 runs: 2 to 3 s each on 4 vCPUs (AMD EPYC), summing to 7 s.", "Our DFT code, HSE06 single point with band energies, 2 runs (12 atoms, 45 k-points, light settings): 82 s (bands at 20 k-points) and 3.1 min (bands at 28 k-points) on 16 vCPUs.", "BoltzTraP2, band interpolation and Boltzmann transport (12 atoms, 11 bands, 328 irreducible k-points): 10 s on 4 vCPUs (AMD EPYC).", "BoltzTraP2, band interpolation and search for valleys (12 atoms, 11 bands, 328 irreducible k-points): 5 s on 4 vCPUs (AMD EPYC).", "Together these used 80 vCPU-minutes."]}}